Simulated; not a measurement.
{"formula": "CaGe4O9", "space_group": "C2", "property": "point defect", "of": {"defect": "Al on Ge's site", "site": ["Ge", "4c", 0.2249, 0.286, 0.3173]}, "method": {"name": "HSE06 supercell at one k-point, with the atoms held where r²SCAN left them after a search in PBEsol, and corrected for its size", "program": "VASP 6.6.1, with our DFT code for the band gap and the permittivities, and pydefect 0.10.1 for the correction", "known_error": "Only two deep acceptors' levels were checked, which were 0.06 and 0.13 eV deeper than measured."}, "notes": ["This Al has no valence electron left to give once the defect's charge is −1, so at +1 the further holes are on the host's atoms. Only the nearest neighbours are listed, so longer bonds may be left out.", "The remaining notes are on the crystal's structure and ground state.", "The gap in r²SCAN is typically 20 to 30% too narrow, by our tests."], "caution": "Some of these results are doubtful; see the notes after them.", "structure": {"cell": {"a": 7.208, "b": 11.119, "c": 4.715, "beta": 116.13}, "sites": [["Ca", "2a", 0, 0, 0], ["Ge", "2a", 0, 0.6865, 0], ["Ge", "2b", 0, 0.5105, 0.5], ["Ge", "4c", 0.2249, 0.286, 0.3173], ["O", "2a", 0, 0.2295, 0], ["O", "4c", 0.1051, 0.8168, 0.8467], ["O", "4c", 0.1441, 0.5718, 0.8755], ["O", "4c", 0.2017, 0.4211, 0.4918], ["O", "4c", 0.2218, 0.6731, 0.4023]], "relaxed_in": "r²SCAN", "starting_structure": "a calculated one from the Open Quantum Materials Database"}, "values": {"host_band_gap_eV": 5.17, "stable_charges": null, "transition_levels": [{"charges": "+1/0", "above_valence_band_eV": null, "below_conduction_band_eV": null}, {"charges": "0/-1", "above_valence_band_eV": 1.09, "below_conduction_band_eV": 4.07}]}, "ground_state": {"method": "r²SCAN", "program": "our DFT code", "energy_above_hull_meV_per_atom": 27, "magnetic_order": "none"}, "notes_on_the_results": {"notes": ["Charges from +1 to −1 were calculated, in a supercell of 70 atoms whose images lie 10.1 Å apart. There, at one mean-value k-point, away from Γ, VASP relaxed eleven defect structures with PBEsol, and then, with r²SCAN, the best at each charge that the defect held. A relaxation stops, often at its first step in the second functional, once it is predicted to gain under 4 meV more in the first or 8 meV in the second, and that gain is counted. One that runs out of steps may have up to 50 meV left. The size correction (after Kumagai and Oba) uses a static permittivity of 11.2 to 12.0 by axis. Of three sites it is on the one that is lowest at a charge of −1, by 0.21 and 0.21 eV in PBEsol. Its other charges were started only there, and on another site its levels may differ.", "VASP then ran HSE06 on three of the defect's structures and on the perfect cell, with the atoms held. Those are the states that were stable in r²SCAN or might become so, and the hybrid hasn't tested any other charge. The valence-band top is the perfect cell's highest level, moved by r²SCAN's step from its k-point to the true top, and the gap of 5.2 eV is HSE06's by our DFT code.", "The study in r²SCAN has these doubts. At a charge of +1, but for the move of the valence-band top to HSE06's, holes are bound hardly more deeply than in the perfect crystal, if at all, and may lie on the host. So that charge isn't counted. Whether a charge more positive than 0 is stable isn't known, since that turns on an energy that this method can't give. The hybrid ran only on its structures, so a level beside a charge of +1 isn't settled here either.", "As the Fermi level rises through the gap, the defect's charge seems to go from +1 to 0, then −1. (+1/0) isn't settled, and came out 0.99 eV above the valence-band top and 4.17 eV below the conduction-band bottom. (0/−1) lies 1.09 eV above the valence-band top and 4.07 eV below the conduction-band bottom.", "Counting from the valence-band top, the study from r²SCAN's energies, in the same gap, has (+1/0) at 0.71 eV; (0/−1) at 1.24 eV. Not all of that study's levels are settled.", "At a charge of −1, it has 4 O at 1.75 Å, where Ge had 4 O at 1.74 to 1.77 Å. At a charge of 0, with one unpaired electron and 66% of the atoms' spin on one O, it has 4 O at 1.72 to 1.80 Å, where Ge had 4 O at 1.74 to 1.77 Å. At a charge of +1, it has 4 O at 1.71 to 1.87 Å, where Ge had 4 O at 1.74 to 1.77 Å, and one O atom has moved 0.9 Å towards the defect's site, and two O have formed a bond of 1.52 Å.", "At a charge of +1, HSE06 leaves a force of 0.9 eV/Å, net of any in the perfect cell, on an atom, so that state might gain up to some tenths of an eV by relaxing.", "HSE06 often makes so wide a gap too narrow, by a few tenths of an eV or, in the widest, by over 2 eV, so levels may lie further from one edge or both than is given, and one just inside the true gap may be missed."]}, "run_times": {"this_property": ["Our DFT code, r²SCAN single point (14 atoms, 60 k-points): 13 s on 4 vCPUs (AMD EPYC).", "Our DFT code, HSE06 single point with band energies (14 atoms, 36 k-points, bands at 3 k-points): 48 s on 16 vCPUs (AMD EPYC).", "Our DFT code, r²SCAN single point with band energies (14 atoms, 105 k-points, bands at 4 k-points): 20 s on 4 vCPUs (AMD EPYC).", "Our DFT code, r²SCAN DFPT Γ-point phonons, permittivity and Born charges with their ground state (14 atoms, 60 k-points, further k-points of its own for the field's response): 36 s on 16 vCPUs (AMD EPYC).", "pydefect, finite-size charge corrections, 12 runs: 2 to 3 s each on 4 vCPUs (AMD EPYC), summing to 28 s.", "Its runs, timed or not, include those on the perfect crystal, and the semilocal search for the defect's structures."]}}